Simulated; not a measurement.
{"formula": "BN", "space_group": "P6_3/mmc", "property": "dielectric response", "method": {"name": "r²SCAN perturbation theory for the field, and r²SCAN+rVV10 finite displacements for the vibrations, at 0 K", "program": "dft", "known_error": "In our tests against measurements, in r²SCAN, electronic permittivities of main-group and closed-shell compounds were typically 4% too high (65 crystals), and static ones under 20 were 4% off (85, mostly measured at room temperature)."}, "notes": ["The indices and the reflectance, at normal incidence, hold well below the gap and above the vibrations, and the polarisability is by Clausius and Mossotti's relation. A single permittivity is a mean over directions, and the single index and the reflectance follow from the mean electronic permittivity. The principal indices are listed lowest first, and the birefringence is their spread.", "Tensors have x along a and y in the plane of a and b, and a Born tensor is that of the atom at its site's listed position, with a row for each direction of the field.", "The listed frequencies are harmonic, at Γ and transverse, with each degenerate set given once. Stability away from Γ wasn't calculated.", "The remaining notes are on the crystal's structure and ground state.", "A crystal with this formula and space group has been made, but this one began from another, predicted structure, and needn't have the same arrangement of atoms.", "The gap in r²SCAN+rVV10 is typically 20 to 30% too narrow, by our tests."], "structure": {"cell": {"a": 2.5, "c": 6.587}, "sites": [["B", "2b", 0, 0, 0.25], ["N", "2c", "1/3", "2/3", 0.25]], "relaxed_in": "r²SCAN+rVV10", "starting_structure": "a calculated one from the Alexandria database"}, "values": {"static_permittivity": 5.23, "electronic_permittivity": 3.91, "ionic_permittivity": 1.32, "refractive_index": 1.98, "principal_refractive_indices": [1.619, 2.135, 2.135], "birefringence": 0.516, "reflectance_below_the_gap": 0.108, "electronic_polarisability_Å3_per_formula_unit": 2.1, "static_permittivity_tensor": [[6.34, 0, 0], [0, 6.34, 0], [0, 0, 3.02]], "electronic_permittivity_tensor": [[4.56, 0, 0], [0, 4.56, 0], [0, 0, 2.62]], "born_charges_e": [{"site": "B", "mean": 2.06, "tensor": [[2.73, 0, 0], [0, 2.73, 0], [0, 0, 0.72]]}, {"site": "N", "mean": -2.06, "tensor": [[-2.73, 0, 0], [0, -2.73, 0], [0, 0, -0.72]]}], "infrared_active_frequencies_cm-1": [772, 1374], "permittivity_that_each_adds": [0.13, 1.19], "other_optical_frequencies_cm-1": [42, 130, 820, 1376], "highest_polar_longitudinal_frequency_cm-1": 1620}, "measured": ["Measured: electronic permittivity 4.95 (hexagonal, along a).", "Measured: electronic permittivity 4.95 (hexagonal, in the basal plane, 298 K, pyrolytic, infrared reflectance).", "Measured: electronic permittivity 2.86 (hexagonal (hBN), along c, optical measurements).", "Measured: highest zone-centre phonon 1366 cm⁻¹ (hexagonal, AA' stacking, Raman spectroscopy).", "Measured: highest zone-centre phonon 1370 cm⁻¹ (hexagonal, Lorentz oscillator parameters from literature infrared data).", "Measured: refractive index 1.8 (hexagonal).", "Measured: refractive index 1.952 (3-coordinated, at 589 nm, mean over crystal directions).", "Measured: size of the birefringence 0.9 (hexagonal layered (hBN), single crystal, at 250 nm, optically negative, imaging spectroscopic ellipsometry).", "Measured: static permittivity 4 (hexagonal, ceramic, hot isostatically pressed, porosity up to 2%).", "Measured: static permittivity 4 (hexagonal, ceramic, 298 K, at 1 MHz).", "Measured: static permittivity 4 (hexagonal, ceramic, at 1 MHz, hot-pressed).", "Measured on BN (cubic, F-43m): zone-centre LO phonon 1305 cm⁻¹ (zero-pressure intercept of linear pressure fit, Raman spectroscopy).", "Measured on BN (cubic, F-43m): zone-centre LO phonon 1305 cm⁻¹ (polycrystal, Raman scattering).", "Measured on BN (cubic, zinc blende, F-43m): zone-centre LO phonon 1305 cm⁻¹ (298 K, Raman scattering)."], "ground_state": {"method": "r²SCAN+rVV10", "program": "dft", "energy_above_hull_meV_per_atom": 0, "magnetic_order": "none"}, "notes_on_the_results": {"notes": ["Of the 1.32 that the ions add to the mean permittivity, 1.19 comes from the vibration at 1374 cm⁻¹ (kinetic energy 56% B and 44% N) and 0.13 from that at 772 cm⁻¹ (56% B and 44% N). The polar vibrations' mean frequency, weighted by what each adds and taken over inverse squares, is 1246 cm⁻¹.", "The lowest optical vibration's kinetic energy is 56% N and 44% B, and the highest one's 56% B and 44% N.", "The structure's symmetry forbids piezoelectricity."]}, "run_times": {"this_property": ["r²SCAN+rVV10 finite-difference Γ-point phonons with their ground state (4 atoms, 324 k-points): 14 s on 4 vCPUs (AMD EPYC).", "r²SCAN DFPT permittivity and Born charges with their ground state (4 atoms, 324 k-points, further k-points of its own for the field's response): 8 s on 4 vCPUs (AMD EPYC).", "Together these used 88 vCPU-seconds."]}}